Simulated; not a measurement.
{"formula": "BaY2ZnO5", "space_group": "Pnma", "property": "Seebeck coefficient against doping and temperature", "of": {"carriers": "holes"}, "method": {"name": "Boltzmann equation at a constant relaxation time, on r²SCAN's bands with spin–orbit coupling", "program": "The DFT code and BoltzTraP2 26.3.1", "known_error": "In our only tests with gaps over 1 eV in r²SCAN, on three oxides and TiCoSb, whose gaps reach 2.2 eV, it fell short of all 14 measured coefficients, typically by a third. Our checks add no k-points between the lines that a note describes, so a value can occasionally be off by several times what they show, above all where many bands cross near an edge, as in a supercell."}, "notes": ["Each mass is that of one parabolic band with as many holes and the same conductivity or Seebeck coefficient.", "While one sign of carrier conducts, the coefficient depends on how the relaxation time changes with energy, and not on its length. The second set of values has scattering in proportion to the density of states, which in doped crystals missed measurements by more, nearly always falling short, and sometimes had the wrong sign.", "The highest power factor is sought among the dopings of 10¹⁷ to 10²¹ per cm³ that give the coefficient the carriers' own sign, and leave the Fermi level within 0.5 eV of the gap.", "Doping only moves the Fermi level in the static crystal's bands, which is crude at 10²¹ per cm³. Phonon drag and polarons are left out, and whether the crystal can be so doped or so heated isn't calculated.", "The remaining notes are on the crystal's structure and ground state.", "The gap in r²SCAN is typically 20 to 30% too narrow, by our tests."], "caution": "Some of these results are doubtful; see the notes after them.", "structure": {"cell": {"a": 12.328, "b": 5.71, "c": 7.073}, "sites": [["Ba", "4c", 0.1004, 0.25, 0.0769], ["Y", "4c", 0.2079, 0.25, 0.6198], ["Y", "4c", 0.4255, 0.25, 0.8994], ["Zn", "4c", 0.3497, 0.25, 0.3087], ["O", "4c", 0.3993, 0.25, 0.5738], ["O", "8d", 0.0657, 0.5029, 0.6659], ["O", "8d", 0.2249, 0.4984, 0.358]], "relaxed_in": "r²SCAN", "starting_structure": "a measured one from the Crystallography Open Database"}, "values": {"net_doping_per_cm3": [1e+18, 1e+19, 1e+20, 1e+21], "seebeck_coefficient_microvolt_per_K": {"300 K": [574, 377, 192, 61], "600 K": [671, 473, 278, 102], "900 K": [717, 518, 322, 132]}, "seebeck_coefficient_with_scattering_by_density_of_states_microvolt_per_K": {"300 K": [515, 318, 136, 44], "600 K": [610, 413, 221, 65], "900 K": [663, 465, 269, 87]}, "seebeck_coefficient_by_axis_microvolt_per_K": {"a": {"300 K": [571, 374, 190, 57], "600 K": [666, 468, 274, 97], "900 K": [714, 516, 319, 132]}, "b": {"300 K": [576, 380, 196, 64], "600 K": [675, 477, 283, 105], "900 K": [719, 521, 324, 132]}, "c": {"300 K": [550, 352, 160, null], "600 K": [623, 424, 229, null], "900 K": [687, 489, 294, 139]}}, "conductivity_over_relaxation_time_1e18_per_ohm_m_s": {"300 K": [0.026, 0.26, 2.5, 23], "600 K": [0.023, 0.23, 2.3, 20], "900 K": [0.02, 0.2, 2.0, 17]}, "conductivity_over_relaxation_time_by_axis_1e18_per_ohm_m_s": {"a": {"300 K": [0.029, 0.29, 2.8, 24], "600 K": [0.025, 0.25, 2.5, 21], "900 K": [0.021, 0.21, 2.1, 18]}, "b": {"300 K": [0.046, 0.46, 4.5, 43], "600 K": [0.043, 0.43, 4.3, 39], "900 K": [0.038, 0.38, 3.7, 32]}, "c": {"300 K": [0.0025, 0.025, 0.23, 0.93], "600 K": [0.0017, 0.017, 0.16, 0.85], "900 K": [0.0012, 0.012, 0.11, 0.77]}}, "fermi_level_below_the_valence_band_top_eV": {"300 K": [-0.11, -0.04, 0.03, 0.17], "600 K": [-0.27, -0.15, -0.03, 0.15], "900 K": [-0.47, -0.29, -0.1, 0.12]}, "conductivity_mass_in_electron_masses": {"300 K": [1.1, 1.1, 1.1, 1.3], "600 K": [1.2, 1.2, 1.2, 1.4], "900 K": [1.4, 1.4, 1.4, 1.7]}, "seebeck_mass_in_electron_masses": {"300 K": [1.9, 1.9, 1.9, 2.1], "600 K": [2.0, 2.0, 2.0, 1.8], "900 K": [1.9, 1.9, 1.9, 1.7]}, "highest_power_factor_over_relaxation_time_1e10_W_per_m_K2_s": {"300 K": 11, "600 K": 25, "900 K": 33}, "doping_at_that_power_factor_per_cm3": {"300 K": 4e+20, "600 K": 5e+20, "900 K": 6e+20}, "seebeck_coefficient_at_that_power_factor_microvolt_per_K": {"300 K": 109, "600 K": 158, "900 K": 178}, "gap_of_these_bands_eV": 3.67}, "ground_state": {"method": "r²SCAN", "program": "dft", "energy_above_hull_meV_per_atom": 1, "magnetic_order": "none"}, "notes_on_the_results": {"notes": ["The bands have a gap of 3.67 eV, against a gap of 3.67 eV without spin–orbit coupling.", "The sums count the calculated bands' states within 1.2 eV of the band edges, with BoltzTraP2's limit on the Fermi function's argument (fd._FD_XMAX) set to 60. For the second set, our script finds the mean squared velocity at each energy in bins of 0.005 meV, on up to eight randomly shifted k-meshes.", "BoltzTraP2 interpolated the bands from 495 k-points that symmetry leaves distinct, and misses further points near the edges by about 1 meV. The crystal's lattice planes lie up to 12.3 Å apart, so each k-point near a band edge was put on a line of 16 across the zone, at right angles to those planes. As a check, the sums were repeated with lines of half as many, and with a Fourier series that is smoother from one line to the next, each time with other random shifts. That changes the given tables of Seebeck coefficients and conductivities by 5% or less, with a coefficient's size taken as at least 86 μV/K and at most 500. Any that it changes by over 5%, or doesn't give, is null, as is an axis's coefficient wherever its conductivity is. So is any mass or power factor that rests on one, or itself changes by over 10%, or whose best doping isn't settled.", "The values without an axis are for grains of all orientations side by side. It can conduct under 5% as well along c as it does at best, so the coefficient there is of little use."]}, "run_times": {"this_property": ["r²SCAN+SOC single point with band energies, 3 runs (36 atoms, 24 k-points): from 49 s (bands at 24 k-points) to 2.2 min (bands at 75 k-points) on 16 vCPUs (AMD EPYC), summing to 4.5 min.", "r²SCAN+SOC single point with band energies, 3 runs (36 atoms, 24 k-points): from 3.7 min to 7.5 min (both of those: bands at 128 k-points) on 16 vCPUs (Intel Xeon), summing to 18 min.", "BoltzTraP2, band interpolation and Boltzmann transport, 3 runs (36 atoms, 25 bands): from 15 s (263 irreducible k-points) to 18 s (495 irreducible k-points) on 4 vCPUs (AMD EPYC), summing to 50 s.", "Together these used 6.2 vCPU-hours."]}}